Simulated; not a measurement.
{"formula": "La4As3", "space_group": "R-3m", "property": "plasma frequency and Fermi velocity", "method": {"name": "r²SCAN+rVV10", "program": "The DFT code and BoltzTraP2 26.3.1", "known_error": "In our tests on 28 metals, its plasma frequencies missed the measured ones by 13% in the median and were mostly too high, most of all in the magnets Fe and FeSn, at 1.7 and 2.6 times the measured."}, "notes": ["BoltzTraP2 interpolated the bands from 1039 irreducible k-points. The sums over the Fermi surface are at 300 K, without spin–orbit coupling, averaged over magnetic domains. The plasma frequency is Drude's, unscreened. All electrons are taken to have one mean free path λ, which isn't calculated. Correlations that make electrons heavier are left out.", "These are the figures of the magnetic order that is given, and can change much with that order."], "caution": "The crystal's structure or ground state is in some doubt; see the notes after the results.", "values": {"plasma_frequency_eV": 1.84, "rms_fermi_velocity_1e5_m_per_s": 3.06, "resistivity_times_mean_free_path_1e-16_ohm_m2": 48.1, "lowest_plasma_frequency_eV": 1.36, "highest_plasma_frequency_eV": 2.04, "resistivity_times_mean_free_path_along_best_axis_1e-16_ohm_m2": 39.5, "resistivity_times_mean_free_path_along_worst_axis_1e-16_ohm_m2": 84.8}, "structure": {"cell": {"a": 4.336, "c": 41.684}, "sites": [["La", "6c", 0, 0, 0.1255], ["La", "6c", 0, 0, 0.375], ["As", "3a", 0, 0, 0], ["As", "6c", 0, 0, 0.2467]], "relaxed_in": "r²SCAN+rVV10", "starting_structure": "a guess, made by putting other elements into a known structure and scaling its cell"}, "ground_state": {"method": "r²SCAN+rVV10", "program": "dft", "energy_above_hull_meV_per_atom": 56, "magnetic_order": "antiferromagnetic"}, "notes_on_the_results": {"notes": ["The plasma frequency is 2.04 eV in the ab plane and 1.36 along c, with a root mean square of 1.84. On their own k-mesh, these sums have 0.45 states per eV and atom at the Fermi level.", "The resistivity times λ is 39.5 × 10⁻¹⁶ Ω m² in the ab plane and 84.8 along c, with a harmonic mean of 48.1.", "The remaining notes are on the crystal's structure and ground state.", "Another structure of this formula, one from the Materials Project in space group I-43d, lies 35 meV per atom below the crystal.", "Only some starts reach its moments, and DFT often gives such a metal moments that the real one lacks, so this one's may not be real.", "In its magnetic order, a distortion strains the crystal by up to 0.3% and shifts atoms by up to 0.01 Å, which is averaged out in the structure that is given."]}, "run_times": {"this_property": ["r²SCAN+rVV10 single point with band energies, 8 runs (14 atoms, 256 k-points, spin-polarised): from 50 s (bands at 146 k-points) to 3.9 min (bands at 403 k-points) on 16 vCPUs, summing to 16 min.", "BoltzTraP2, band interpolation and Boltzmann transport, 4 runs (14 atoms, 12 bands): from 3 s (59 irreducible k-points) to 6 s (1,039 irreducible k-points) on 4 vCPUs (Intel Xeon), summing to 16 s.", "Together these used 4.2 vCPU-hours."]}}